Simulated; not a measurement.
{"defect": "La in place of Ti", "place": "0.7 Å from the electrode's outer plane at interface 1", "stack": "amorphous HfO₂ between TiN(001) electrodes", "series": ["The electrode's outermost Ti site at interface 1, in a stack of amorphous HfO₂ between TiN(001) electrodes, by what takes it", "La in place of Ti, in a stack of amorphous HfO₂ between TiN(001) electrodes, by its depth"], "model": "The clean cell has 289 atoms and an area of 116 Å², with sides of 10.8 and 10.8 Å. It repeats the electrode and the oxide with no vacuum, so it's a shorted capacitor with two interfaces, whose outer planes of metal are 18.8 Å apart. The electrode is 5 atomic planes of rock-salt TiN(001). It has r²SCAN's lattice. The oxide has its exact formula, with no further oxygen for the electrode. So thin a glass lies partly in layers along the electrodes. The learned potential PET-MAD melted the oxide and cooled it over 19 ps to its bulk's density, with springs that kept the electrode whole and the layers from mixing. r²SCAN took the lowest of 3 such stacks, tried 14 local disturbances on it (none of the last round lowered it by over 0.06 eV), and relaxed its atoms and period. It is one model, and a real interface has many structures. A barrier comes from a straight line through the oxide's inner potentials, extended towards the metal, though in a glass they can bend. ", "method": "Plane-wave PAW DFT, with waves that fade out about a cutoff of 510 eV and end at 561, a shifted 2×2×1 k-mesh and 0.2 eV of Gaussian smearing, extrapolated to none. The meta-GGA r²SCAN relaxed all the atoms. The screened hybrid HSE06, the meta-GGA LAK and the GGA PBEsol are single points on its structures. Each functional's last run had a search for lower electronic states, and a free spin unless a note says otherwise. A hybrid gives the oxide the widest gap of these, and is the least suited to the metal. The learned potential PET-MAD relaxed 11 starts at this site. r²SCAN relaxed 2 of the resulting forms. Before r²SCAN's lowest form was chosen, another learned potential relaxed 64 distortions of the best so far, which gave no new form to try. The lattice is the clean stack's. Every formation energy includes r²SCAN's step to a 4×4×1 mesh, which is +0.01 eV. The oxide's band edges are its bulk's in the same functional, lined up by the potential at its inner atoms. A glass's lie in the tails of its bands. The cell is neutral, so any charge on the defect comes from the electrodes, whose Fermi level sets it. Every value is for this cell's 8.6 × 10¹³ defects per cm², with no correction to a lone defect. Inside the oxide that density favours smaller charges, lowers a positive defect's levels and raises a negative one's. No value has vibrations or temperature.", "known_errors": "Against 10 measured barriers for electrons, in stacks with stoichiometric interfaces, HSE06 was 1.34 eV off on average (42% of their size), mostly too low. That failed our check, as it did no better between like cases than predicting no change. Against 8 measured barriers for electrons, in stacks with oxidised interfaces, HSE06 was 0.80 eV off on average (25% of their size), mostly too low. That failed our check, as it did no better between like cases than predicting no change. A defect's shift of the barrier had the measured sign in 9 of 9 cases in HSE06, as a median over sites, though 7 of those medians were under 0.1 eV. No formation energy or size of a shift was checked. Where this model's barriers differ from a real gate's, a defect inside the oxide can take another charge there, and its energy differs by about its charge times that. In r²SCAN, doubling the cell's area (at one k-point) lowered the formation energies of charged defects inside the oxide by 0.07 to 0.21 eV in HfO₂ (four cases, averaging 3.5% of their mean size) and by 0.4 to 0.5 eV in SiO₂ (three, 23%). It moved two in amorphous Al₂O₃ by −0.1 and +0.7 eV, the second of which had rebuilt the small cell's glass, and two at an interface by up to 0.06 eV. A harder search, from other random starts, agreed within 0.02 eV in 22 of 23 sampled cases, and lowered one O vacancy in a glass by 1.4 eV (23%). Both used only PET-MAD. Further starts from another learned potential lowered 5 of 50 cases by over 0.1 eV, by a median of 0.4 eV (19%) and up to 4.8, and the method says whether this case had those. No search annealed, so a lower form can still be missed, above all in a glass.", "conventions": "A formation energy exchanges atoms with double hcp La and hcp Ti. A solid element has its r²SCAN structure and no spin, and a hybrid's energy for a metal is a doubtful zero. Edges and peaks count from the Fermi level, and the near atoms' places from the defect, with z rising through the oxide from interface 1 to 2. The barrier runs from the Fermi level to the oxide's conduction edge. The bands' shift fades towards a far electrode because the two are shorted. The barrier's shift follows that of the bands back to the nearer interface, and a positive one raises the electrode's effective work function.", "the_site_in_the_clean_stack_in_r²SCAN": [{"atom": "Ti126", "bonds_angstrom": ["N 2.07", "N 2.10", "O 2.11", "N 2.12", "N 2.13", "N 2.16"], "bader_charge": 1.94}], "formation_energy_eV": {"HSE06": 1.64, "LAK": 2.27, "r²SCAN": 1.84, "PBEsol": 1.63}, "electron_barrier_of_the_clean_interface_eV": {"HSE06": 1.32, "LAK": 1.04, "r²SCAN": 1.04, "PBEsol": 0.93}, "shift_of_that_barrier_eV": {"HSE06": -0.08, "LAK": -0.08, "r²SCAN": -0.07, "PBEsol": -0.05}, "agreement_of_the_functionals": {"formation_energy": "the same sign in all, with a spread of 0.64 eV, or 35% of its mean size", "shift_of_the_barrier": "the same sign in all, with a spread of 0.03 eV, or 43% of its mean size"}, "relaxed_structure": {"r²SCAN": {"bonds_angstrom": {"La290": {"O184": 2.24, "N106": 2.28, "N122": 2.34, "N115": 2.44, "N114": 2.51, "N92": 2.87}}, "largest_move_of_a_host_atom_angstrom": {"within 5 Å": 0.77, "beyond": 0.26}, "near_atoms_angstrom": {"La290": [0.0, 0.0, 0.0], "O184": [0.58, 0.9, 1.97], "N106": [-2.06, -0.35, -0.9], "N122": [0.62, -2.1, -0.82], "N115": [-0.21, 2.3, -0.81], "N114": [2.36, 0.63, -0.59], "N92": [0.2, 0.11, -2.87], "Ti116": [-1.6, -2.48, -0.78], "Ti109": [-2.27, 1.87, -0.85], "O257": [-2.2, 1.76, 1.47], "Ti125": [2.76, -1.44, -0.81], "O216": [-1.7, -2.41, 1.29], "Hf266": [2.66, 0.72, 1.67], "O144": [2.64, -1.33, 1.44], "Ti119": [1.91, 2.61, -0.92], "Ti86": [-1.84, -0.3, -2.86], "Ti102": [0.61, -1.93, -2.83]}}}, "electrons": {"HSE06": {"oxide_edges_nearest_the_defect_in_the_clean_stack_eV": {"valence": -4.24, "conduction": 1.32}, "bader_charges": {"La290": 1.94, "O184": -1.34, "N106": -1.7, "N122": -1.72, "N115": -1.74, "N114": -1.87, "N92": -1.8}, "their_changes_from_the_clean_stack": {"O184": 0.02, "N106": 0.03, "N122": 0.04, "N115": 0.02, "N114": 0.05, "N92": 0.07}, "spin_on_the_near_atoms_muB": 0.0, "shift_of_the_oxide's_bands_eV_by_distance_from_that_interface": {"4 Å": -0.06, "7 Å": -0.05, "9 Å": -0.05, "12 Å": -0.02, "14 Å": -0.01}}, "LAK": {"oxide_edges_nearest_the_defect_in_the_clean_stack_eV": {"valence": -3.55, "conduction": 1.04}, "bader_charges": {"La290": 1.93, "O184": -1.34, "N106": -1.71, "N122": -1.73, "N115": -1.75, "N114": -1.89, "N92": -1.82}, "their_changes_from_the_clean_stack": {"O184": 0.02, "N106": 0.05, "N122": 0.05, "N115": 0.03, "N114": 0.05, "N92": 0.07}, "spin_on_the_near_atoms_muB": 0.0, "shift_of_the_oxide's_bands_eV_by_distance_from_that_interface": {"4 Å": -0.06, "7 Å": -0.05, "9 Å": -0.05, "12 Å": -0.02, "14 Å": 0.0}}, "r²SCAN": {"oxide_edges_nearest_the_defect_in_the_clean_stack_eV": {"valence": -3.4, "conduction": 1.04}, "bader_charges": {"La290": 1.9, "O184": -1.32, "N106": -1.66, "N122": -1.68, "N115": -1.69, "N114": -1.83, "N92": -1.76}, "their_changes_from_the_clean_stack": {"O184": 0.02, "N106": 0.04, "N122": 0.04, "N115": 0.03, "N114": 0.05, "N92": 0.07}, "spin_on_the_near_atoms_muB": 0.0, "shift_of_the_oxide's_bands_eV_by_distance_from_that_interface": {"4 Å": -0.05, "7 Å": -0.04, "9 Å": -0.05, "12 Å": -0.02, "14 Å": 0.0}}, "PBEsol": {"oxide_edges_nearest_the_defect_in_the_clean_stack_eV": {"valence": -2.97, "conduction": 0.93}, "bader_charges": {"La290": 1.81, "O184": -1.26, "N106": -1.57, "N122": -1.58, "N115": -1.6, "N114": -1.73, "N92": -1.66}, "their_changes_from_the_clean_stack": {"O184": 0.01, "N106": 0.03, "N122": 0.03, "N115": 0.02, "N114": 0.04, "N92": 0.07}, "spin_on_the_near_atoms_muB": 0.0, "shift_of_the_oxide's_bands_eV_by_distance_from_that_interface": {"4 Å": -0.04, "7 Å": -0.03, "9 Å": -0.04, "12 Å": -0.01, "14 Å": 0.0}}}, "run_times": ["search of the defect's forms with the learned potential PET-MAD (289 atoms): 196 s on 16 vCPUs (AMD EPYC).", "relaxation with r²SCAN, 4 runs (289 atoms): 139 to 1,515 s each on 16 vCPUs (AMD EPYC, AMD EPYC 9755, Intel Xeon, Intel Xeon 6975P-C).", "single point with r²SCAN, 4 runs (289 atoms): 343 to 2,696 s each on 32 vCPUs (AMD EPYC, AMD EPYC 9755).", "relaxations with a learned potential, and not DFT (289 atoms): 11 s on one shared H100.", "single point with HSE06 (289 atoms): 304 s on one H200.", "run in the DFT code that needed a larger machine (289 atoms): 2,952 s on 60 vCPUs (Intel Xeon).", "single point with HSE06 (289 atoms): 427 s on one H100.", "single point with LAK, 2 runs (289 atoms): 721 to 2,781 s each on 32 vCPUs (AMD EPYC, AMD EPYC 9755).", "single point with PBEsol, 2 runs (289 atoms): 436 to 1,361 s each on 32 vCPUs (AMD EPYC, AMD EPYC 9755)."]}